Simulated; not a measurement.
{"formula": "CeN", "space_group": "Fm-3m", "property": "relaxed structure and ground state", "method": {"name": "rVV10", "program": "VASP 6.6.1", "in_general": "The crystal is relaxed with density functional theory in VASP, a plane-wave PAW code, using rVV10, a nonlocal van der Waals functional, with spin. DFT starts from a learned potential's guess (PET-MAD or PET-OMat) where that lies near the starting structure, and from the starting structure too where the guess goes far. A few collinear magnetic orders are tried wherever a moment survives, and the relaxation keeps the starting symmetry unless such an order lowers it. All this is at 0 K, for perfectly ordered crystals, without zero-point energy, spin–orbit coupling or a Hubbard U. VASP gives the energies, forces and stresses, and our own optimiser moves the atoms and the cell, with the stress corrected for the finite cutoff.", "caveats": ["A partly filled f shell can have several states, which VASP didn't search, so this one may not be the lowest. We haven't tested this functional against measurements on such crystals."]}, "notes": ["Ce's 4f electrons are in the valence. Functionals often place such levels poorly, and we haven't tested rVV10 on them.", "A partly filled f shell can have several states, which VASP didn't search, so this one may not be the lowest. We haven't tested this functional against measurements on such crystals."], "values": {"volume_Å3_per_atom": 16.68, "density_g_per_cm3": 7.67, "formation_energy_eV_per_atom": -1.596, "band_gap_eV": 0.0, "magnetic_order": "ferromagnetic", "net_spin_moment_μB_per_formula_unit": 0.51, "largest_atomic_spin_moment_μB": 0.42}, "structure": {"cell": {"a": 5.11}, "sites": [["Ce", "4a", 0, 0, 0], ["N", "4b", 0.5, 0.5, 0.5]], "relaxed_in": "rVV10", "starting_structure": "a measured one from the Crystallography Open Database", "before_relaxation": {"space_group": "Fm-3m", "cell": {"a": 5.011}, "sites": [["Ce", "4a", 0, 0, 0], ["N", "4b", 0.5, 0.5, 0.5]]}}, "measured": ["Measured at an unlisted temperature: a = 5.011 Å (Wyckoff, Crystal Structures, volume 1, 1963; COD 9008612). The relaxed volume is 6.0% larger."], "notes_on_the_results": {"notes": ["Relaxed CeN: space group Fm-3m, 2 atoms in the primitive cell, 16.68 Å³ per atom, 7.67 g/cm³", "Neighbours: Ce has 6 N at 2.56 Å and 12 Ce at 3.61 Å [CeN₆ octahedron]. N has 6 Ce at 2.56 Å.", "Formation energy: −1.596 eV per atom, from fcc Ce (space group Fm-3m) and N₂ molecules.", "Magnetism: undecided, since the lowest states are too close to rank with confidence. One has opposed spins and no net moment, and the results here are for another, which is ferromagnetic, with a net moment of 0.51 μB per formula unit (μ₀M = 0.177 T). The pairs that N bridges at over 140° are Ce–N–Ce at 5.11 Å (180°). The moments within atomic spheres, whose radii are about 0.4 of each atom's shortest bond and so grow with it, are Ce 0.42, N −0.04 μB. DFT often gives a metal weak moments that the real one lacks, so these may not be real.", "This is the lowest state found from 15 collinear starts. On the structure relaxed from parallel spins, rougher runs with fewer k-points give the states these energies in meV per Ce, by the share of Ce–Ce pairs that are opposed: parallel, 0; 1/4 at 3.61 Å and half at 5.11 Å, +2.9; half at 3.61 Å and all at 5.11 Å (0.2 μB on Ce), +7.4; no moments, +8.7. With each relaxed and with the full k-points, the best other state of short period lies 6.3 meV per Ce higher. An order that turns over less often, as with two layers up and two down, or unevenly, as with one spin in four, lies closer to parallel spins, at +2.4 meV per Ce with the full k-points, but isn't counted as the best other state. The list leaves out further states, from +8.9 up.", "Band gap (rVV10): none, so it is a metal. The density of states at the Fermi level, averaged over about 0.1 eV, is 1.20 per eV per atom. Its spin polarisation is 43%, in favour of the majority spin."]}, "run_times": {"this_calculation": ["VASP, rVV10 single point, 24 runs: from 13 s (2 atoms, 11×11×11 k-mesh, light settings) to 6.1 min (8 atoms, 1,024 k-points, spin-polarised) on 16 vCPUs, summing to 28 min.", "The learned potential PET-OMat, finite-difference Hessian to precondition DFT's relaxation, 4 runs: from 7 s (2 atoms) to 16 s (8 atoms) on 4 vCPUs, summing to 39 s.", "VASP, rVV10 relaxation, 5 runs (spin-polarised, 3 steps): from 61 s (2 atoms, 11×11×11 k-mesh) to 14 min (8 atoms, 1,024 k-points) on 16 vCPUs, summing to 25 min.", "VASP, rVV10 single point with band energies (2 atoms, 16×16×16 k-mesh, bands at 132 k-points, spin-polarised): 49 s on 16 vCPUs (AMD EPYC).", "Together these used 14 vCPU-hours."]}}